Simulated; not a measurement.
{"formula": "RhAs3", "space_group": "Im-3", "property": "a first look at the mean thermal expansion and, from orthorhombic up, each axis's", "method": {"name": "quasi-harmonic phonons in a learned potential, starting from the crystal as relaxed in r²SCAN", "program": "the learned potential PET-OMat", "settings": {"potential": "PET-OMat"}, "run_in": "PET-OMat", "by_quantity": ["bulk modulus: PET-OMat, Reuss's bound at 300 K, on a structure that the potential relaxed and DFT didn't", "Grüneisen parameter, linear thermal expansion: PET-OMat, quasi-harmonic to first order, on a structure that the potential relaxed and DFT didn't, at 300 K", "heat capacity: PET-OMat, quasi-harmonic to first order, at constant pressure, on a structure that the potential relaxed and DFT didn't, at 300 K", "mean linear thermal expansion: PET-OMat, quasi-harmonic to first order, on a structure that the potential relaxed and DFT didn't"], "in_general": "The potential, not DFT, relaxes the crystal, whose phonons are calculated with it pulled and pushed. Grüneisen's relation gives the expansion, at the volume of 0 K. A potential's phonons can change erratically with strain. Which axis expands most is often wrong. The potential gives the forces and stresses. Our own scripts relax the crystal and take its compliance and force constants by finite differences, phonopy interpolates those, and the scripts sum over the modes.", "caveats": ["This first-order formula was chosen here over the full quasi-harmonic one because it matched measured expansions better, and this crystal may have been among those compared."]}, "notes": ["Thermal expansion, quasi-harmonic to first order, in the learned potential PET-OMat, which learned PBE. The potential itself relaxed the crystal, to 19.70 Å³ per atom, and every value here is for that structure, which DFT didn't relax. The phonons are on a dense mesh, with the crystal pulled and pushed a little. It leaves out electrons, spins, defects, melting and other changes of phase, and any anharmonicity beyond the modes' shift with strain."], "values": {"mean_linear_thermal_expansion_at_300_K_by_a_learned_potential_in_10⁻⁶/K": 7.6, "mean_linear_thermal_expansion_from_300_to_1000_K_by_a_learned_potential_in_10⁻⁶/K": 8.1, "mean_Grüneisen_parameter_at_300_K_by_a_learned_potential": 1.32, "thermal_pressure_coefficient_at_300_K_by_a_learned_potential_in_MPa/K": 2.57, "Reuss_bulk_modulus_at_300_K_by_a_learned_potential_in_GPa": "110.1 (and 113.9 at 0 K without vibrations)", "heat_capacity_at_constant_pressure_at_300_K_by_a_learned_potential_in_J/(K·mol_of_atoms)": 23.4, "thermal_expansion_along_a_at_300_K_by_a_learned_potential_in_10⁻⁶/K": 7.6, "thermal_expansion_along_b_at_300_K_by_a_learned_potential_in_10⁻⁶/K": 7.6, "thermal_expansion_along_c_at_300_K_by_a_learned_potential_in_10⁻⁶/K": 7.6}, "structure": {"cell": {"a": 8.499}, "sites": [["Rh", "8c", 0.25, 0.25, 0.25], ["As", "24g", 0, 0.1457, 0.3485]], "relaxed_in": "r²SCAN", "starting_structure": "a measured one from the Crystallography Open Database"}, "notes_on_the_results": {"notes": ["At 300 K the mean linear coefficient is 7.6 × 10⁻⁶/K. The mean coefficient is 4.1 at 100 K, 6.9 at 200 K, 7.9 at 400 K, 8.1 at 500 K, 8.2 at 700 K, 8.3 at 1000 K and 8.3 at 1300 K, and averages 8.1 from 300 to 1000 K. The modes and the stiffness are kept as at 0 K, so a real crystal's coefficient usually rises further when hot.", "At 300 K the coefficient is the mean Grüneisen parameter, 1.32, times the heat capacity, 1.94 J/(K cm³), over three times the bulk modulus, 112.1 GPa by Reuss's bound, all at the volume that zero-point motion gives at 0 K. The first two multiply to the thermal pressure coefficient, by which the pressure rises at fixed volume: 2.57 MPa/K.", "The lowest third of the modes, at 118 cm⁻¹ on average and with 76% of their kinetic energy on As, have a Grüneisen parameter of 0.63, and add 1.3 × 10⁻⁶/K to the mean coefficient. For the middle third (198 cm⁻¹, 76% on As) those are 1.54 and 3.0, and for the highest (254 cm⁻¹, 73% on As) 1.85 and 3.4.", "Zero-point motion changes the static crystal's volume by +0.38%, and warming to 300 K by a further +0.44%. That takes the bulk modulus from the static crystal's 113.9 GPa to 110.1. The heat capacity at 300 K is 23.2 J/(K·mol of atoms) at constant volume, and 23.4 at constant pressure."]}, "run_times": {"this_calculation": ["The learned potential PET-OMat, relaxation (16 atoms): 10 s on 4 vCPUs (AMD EPYC).", "The learned potential PET-OMat, relaxation, and quasi-harmonic phonons in supercells (16-atom unit cell): 2.8 min on 4 vCPUs (AMD EPYC).", "Together these used 12 vCPU-minutes."]}}